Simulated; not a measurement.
{"material": "amorphous Al₂Ca₂O₅ on 4H-SiC", "family": "amorphous insulators on GaN and silicon carbide", "design": {"channel": "4H-SiC", "host": "Ca", "guest": "Al", "share": 0.5, "nitrogen": 0}, "what": "one periodic stack of amorphous Al₂Ca₂O₅ and 4H-SiC(0001), with two interfaces", "formula": "Al24Ca24C120H24O72Si120", "method": "Quenched from the melt with the learned potential PET-MAD, and partly relaxed in r²SCAN with the channel's inner planes held. The barriers use this stack's line-up, HSE06 edges for the channel, and dielectric-dependent PBE0 edges for the vibrating glass. The channel is two mirrored halves, whose backs are capped with hydrogen and face each other across a gap.", "check_against_measurements": {"summary": "Barriers for holes were compared with 18 photoemission values from three groups, mostly of simple oxides on GaN. A change of insulator within one group's values was 0.63 eV off, against 1.03 eV for predicting no change, but among the metal oxides alone it was hardly better than predicting no change. Barriers for electrons failed the same check (1.6 eV off, no better than no change), and oxynitrides, the interface's own dipole and the other properties are unchecked.", "properties": {"barrier for holes": {"bar": "missed, with an error in a change of 0.63 eV, where 0.5 was allowed and predicting no change gives 1.03", "least_change_taken_as_resolved": "0.65 eV"}}, "failed": {"barrier for electrons": "an error in a change of 1.63 eV, against a bar of 0.50 and 1.60 for predicting no change"}}, "known_limit": "Against 12 measured cases on GaN and SiC, ten of this method's conduction edges were within about 0.8 eV, as often high as low. MgO's was about 3 eV too low, and that of an oxide of Al and Ti 1.5 eV too high. So a change in the barrier for electrons between insulators was no better than predicting none.", "caveats": ["By our own rule, a cell is partly crystallised if its cations' strongest Bragg peak is over half a perfect crystal's. Glassy ones have 0.15 to 0.4 of it, and some lie between.", "The hybrid's gaps of these glasses can miss those of real films by about 2 eV either way. Silica's is 9.9 eV against a measured 8.9 (Afanas'ev and Stesmans, 2000), and MgO's barriers on GaN are 2.3 eV for holes and 0.1 for electrons, against a measured 1.2 and 2.8 (Supardan and colleagues, 2019)."], "against_photoemission": "This very pair wasn't compared. In the check's Al₂O₃ on 4H-SiC, the insulator's conduction edge over the channel's valence edge is 0.82 eV below one group's measured value, and the barrier for holes is 0.71 eV above one group's measured value. In the check's Al₂Hf₂O₇ on 4H-SiC, the insulator's conduction edge over the channel's valence edge is 0.24 eV below one group's measured value, and the barrier for holes is 1.01 eV above one group's measured value. This design may miss by another amount.", "quench_ps": 13.8, "partly_crystallised": false, "strongest_bragg_peak_of_the_cations": 0.207, "barriers_ev": {"electrons": 0.663, "holes": 2.55}, "r2scan_gap_at_one_k_point_ev": 2.735, "largest_force_left_ev_angstrom": 0.12, "structure_from_learned_potential": {"lattice_angstrom": [[9.228, 5.328, 0.0], [-9.228, 5.328, 0.0], [0.0, 0.0, 49.367]], "sites_fractional": [["Si", 0.0015, 0.5007, 0.5555], ["Si", 0.1673, 0.8361, 0.555], ["Si", 0.0047, 0.0037, 0.5567], ["Si", 0.1714, 0.3368, 0.5542], ["Si", 0.3307, 0.6698, 0.5543], ["Si", 0.337, 0.1749, 0.5552], ["Si", 0.5017, 0.5097, 0.554], ["Si", 0.6667, 0.8372, 0.5555], ["Si", 0.5004, 0.0047, 0.5565], ["Si", 0.6698, 0.3385, 0.5547], ["Si", 0.8375, 0.672, 0.557], ["Si", 0.8321, 0.1684, 0.5553], ["C", 0.1657, 0.6686, 0.5419], ["C", 0.3358, 0.0061, 0.5432], ["C", 0.1692, 0.1695, 0.5423], ["C", 0.3345, 0.5042, 0.5414], ["C", 0.5006, 0.8381, 0.5428], ["C", 0.5031, 0.3412, 0.5428], ["C", 0.6699, 0.672, 0.5429], ["C", 0.8351, 0.0025, 0.5437], ["C", 0.667, 0.1697, 0.5423], ["C", 0.8355, 0.5044, 0.5429], ["C", 0.0006, 0.8366, 0.5426], ["C", 0.0014, 0.3329, 0.5428], ["Si", 0.1661, 0.6669, 0.5041], ["Si", 0.3338, 0.0011, 0.5045], ["Si", 0.1667, 0.1664, 0.5041], ["Si", 0.3334, 0.5006, 0.5036], ["Si", 0.5002, 0.8346, 0.5044], ["Si", 0.5005, 0.3347, 0.5041], ["Si", 0.6675, 0.6676, 0.5043], ["Si", 0.8336, 0.0002, 0.5047], ["Si", 0.6666, 0.1669, 0.5042], ["Si", 0.8339, 0.5012, 0.5045], ["Si", 0.9997, 0.8336, 0.5045], ["Si", 0.0, 0.333, 0.5043], ["C", 0.1667, 0.5, 0.4915], ["C", 0.3333, 0.8333, 0.4915], ["C", 0.1667, 1.0, 0.4915], ["C", 0.3333, 0.3333, 0.4915], ["C", 0.5, 0.6667, 0.4915], ["C", 0.5, 0.1667, 0.4915], ["C", 0.6667, 0.5, 0.4915], ["C", 0.8333, 0.8333, 0.4915], ["C", 0.6667, 1.0, 0.4915], ["C", 0.8333, 0.3333, 0.4915], ["C", 0.0, 0.6667, 0.4915], ["C", 0.0, 0.1667, 0.4915], ["Si", 0.1667, 0.5, 0.4531], ["Si", 0.3333, 0.8333, 0.4531], ["Si", 0.1667, 1.0, 0.4531], ["Si", 0.3333, 0.3333, 0.4531], ["Si", 0.5, 0.6667, 0.4531], ["Si", 0.5, 0.1667, 0.4531], ["Si", 0.6667, 0.5, 0.4531], ["Si", 0.8333, 0.8333, 0.4531], ["Si", 0.6667, 1.0, 0.4531], ["Si", 0.8333, 0.3333, 0.4531], ["Si", 0.0, 0.6667, 0.4531], ["Si", 0.0, 0.1667, 0.4531], ["C", 0.1667, 0.6667, 0.4403], ["C", 0.3333, 0.0, 0.4403], ["C", 0.1667, 0.1667, 0.4403], ["C", 0.3333, 0.5, 0.4403], ["C", 0.5, 0.8333, 0.4403], ["C", 0.5, 0.3333, 0.4403], ["C", 0.6667, 0.6667, 0.4403], ["C", 0.8333, 0.0, 0.4403], ["C", 0.6667, 0.1667, 0.4403], ["C", 0.8333, 0.5, 0.4403], ["C", 0.0, 0.8333, 0.4403], ["C", 0.0, 0.3333, 0.4403], ["Si", 0.1667, 0.6667, 0.4021], ["Si", 0.3333, 0.0, 0.4021], ["Si", 0.1667, 0.1667, 0.4021], ["Si", 0.3333, 0.5, 0.4021], ["Si", 0.5, 0.8333, 0.4021], ["Si", 0.5, 0.3333, 0.4021], ["Si", 0.6667, 0.6667, 0.4021], ["Si", 0.8333, 0.0, 0.4021], ["Si", 0.6667, 0.1667, 0.4021], ["Si", 0.8333, 0.5, 0.4021], ["Si", 0.0, 0.8333, 0.4021], ["Si", 0.0, 0.3333, 0.4021], ["C", 1.0, 0.5, 0.3895], ["C", 0.1667, 0.8333, 0.3895], ["C", 0.0, 0.0, 0.3895], ["C", 0.1667, 0.3333, 0.3895], ["C", 0.3333, 0.6667, 0.3895], ["C", 0.3333, 0.1667, 0.3895], ["C", 0.5, 0.5, 0.3895], ["C", 0.6667, 0.8333, 0.3895], ["C", 0.5, 1.0, 0.3895], ["C", 0.6667, 0.3333, 0.3895], ["C", 0.8333, 0.6667, 0.3895], ["C", 0.8333, 0.1667, 0.3895], ["Si", 1.0, 0.5, 0.3511], ["Si", 0.1667, 0.8333, 0.3511], ["Si", 0.0, 0.0, 0.3511], ["Si", 0.1667, 0.3333, 0.3511], ["Si", 0.3333, 0.6667, 0.3511], ["Si", 0.3333, 0.1667, 0.3511], ["Si", 0.5, 0.5, 0.3511], ["Si", 0.6667, 0.8333, 0.3511], ["Si", 0.5, 1.0, 0.3511], ["Si", 0.6667, 0.3333, 0.3511], ["Si", 0.8333, 0.6667, 0.3511], ["Si", 0.8333, 0.1667, 0.3511], ["C", 0.1667, 0.6667, 0.3383], ["C", 0.3333, 0.0, 0.3383], ["C", 0.1667, 0.1667, 0.3383], ["C", 0.3333, 0.5, 0.3383], ["C", 0.5, 0.8333, 0.3383], ["C", 0.5, 0.3333, 0.3383], ["C", 0.6667, 0.6667, 0.3383], ["C", 0.8333, 0.0, 0.3383], ["C", 0.6667, 0.1667, 0.3383], ["C", 0.8333, 0.5, 0.3383], ["C", 0.0, 0.8333, 0.3383], ["C", 0.0, 0.3333, 0.3383], ["H", 0.1667, 0.6667, 0.3166], ["H", 0.3333, 0.0, 0.3166], ["H", 0.1667, 0.1667, 0.3166], ["H", 0.3333, 0.5, 0.3166], ["H", 0.5, 0.8333, 0.3166], ["H", 0.5, 0.3333, 0.3166], ["H", 0.6667, 0.6667, 0.3166], ["H", 0.8333, 0.0, 0.3166], ["H", 0.6667, 0.1667, 0.3166], ["H", 0.8333, 0.5, 0.3166], ["H", 0.0, 0.8333, 0.3166], ["H", 0.0, 0.3333, 0.3166], ["Si", 0.9991, 0.4991, 0.001], ["Si", 0.1664, 0.8341, 1.0], ["Si", 0.0056, 0.002, 0.9979], ["Si", 0.1649, 0.3329, 0.0011], ["Si", 0.3341, 0.6667, 0.9996], ["Si", 0.3357, 0.1695, 0.0011], ["Si", 0.499, 0.4993, 0.0005], ["Si", 0.6657, 0.835, 0.001], ["Si", 0.501, 0.0016, 0.0013], ["Si", 0.6676, 0.3355, 0.9981], ["Si", 0.8307, 0.669, 0.9991], ["Si", 0.8335, 0.1688, 0.9992], ["C", 0.1679, 0.6677, 0.0121], ["C", 0.333, 0.0002, 0.0131], ["C", 0.1672, 0.1673, 0.0128], ["C", 0.3328, 0.5004, 0.0126], ["C", 0.4994, 0.8335, 0.0133], ["C", 0.5018, 0.3352, 0.0128], ["C", 0.6659, 0.6679, 0.0128], ["C", 0.836, 0.0012, 0.011], ["C", 0.6677, 0.1688, 0.0124], ["C", 0.833, 0.5032, 0.0119], ["C", 0.9988, 0.8334, 0.0121], ["C", 0.9987, 0.333, 0.0137], ["Si", 0.167, 0.667, 0.0509], ["Si", 0.3332, 1.0, 0.0512], ["Si", 0.1664, 0.1664, 0.051], ["Si", 0.3332, 0.5001, 0.0511], ["Si", 0.4998, 0.8332, 0.0514], ["Si", 0.5005, 0.3336, 0.051], ["Si", 0.6668, 0.6669, 0.0511], ["Si", 0.8343, 0.0005, 0.0504], ["Si", 0.6672, 0.1676, 0.0508], ["Si", 0.8329, 0.5006, 0.0506], ["Si", 0.9995, 0.8333, 0.0506], ["Si", 0.9994, 0.333, 0.0513], ["C", 0.1667, 0.5, 0.0636], ["C", 0.3333, 0.8333, 0.0636], ["C", 0.1667, 1.0, 0.0636], ["C", 0.3333, 0.3333, 0.0636], ["C", 0.5, 0.6667, 0.0636], ["C", 0.5, 0.1667, 0.0636], ["C", 0.6667, 0.5, 0.0636], ["C", 0.8333, 0.8333, 0.0636], ["C", 0.6667, 1.0, 0.0636], ["C", 0.8333, 0.3333, 0.0636], ["C", 0.0, 0.6667, 0.0636], ["C", 0.0, 0.1667, 0.0636], ["Si", 0.1667, 0.5, 0.102], ["Si", 0.3333, 0.8333, 0.102], ["Si", 0.1667, 1.0, 0.102], ["Si", 0.3333, 0.3333, 0.102], ["Si", 0.5, 0.6667, 0.102], ["Si", 0.5, 0.1667, 0.102], ["Si", 0.6667, 0.5, 0.102], ["Si", 0.8333, 0.8333, 0.102], ["Si", 0.6667, 1.0, 0.102], ["Si", 0.8333, 0.3333, 0.102], ["Si", 0.0, 0.6667, 0.102], ["Si", 0.0, 0.1667, 0.102], ["C", 0.1667, 0.6667, 0.1148], ["C", 0.3333, 0.0, 0.1148], ["C", 0.1667, 0.1667, 0.1148], ["C", 0.3333, 0.5, 0.1148], ["C", 0.5, 0.8333, 0.1148], ["C", 0.5, 0.3333, 0.1148], ["C", 0.6667, 0.6667, 0.1148], ["C", 0.8333, 0.0, 0.1148], ["C", 0.6667, 0.1667, 0.1148], ["C", 0.8333, 0.5, 0.1148], ["C", 0.0, 0.8333, 0.1148], ["C", 0.0, 0.3333, 0.1148], ["Si", 0.1667, 0.6667, 0.153], ["Si", 0.3333, 0.0, 0.153], ["Si", 0.1667, 0.1667, 0.153], ["Si", 0.3333, 0.5, 0.153], ["Si", 0.5, 0.8333, 0.153], ["Si", 0.5, 0.3333, 0.153], ["Si", 0.6667, 0.6667, 0.153], ["Si", 0.8333, 0.0, 0.153], ["Si", 0.6667, 0.1667, 0.153], ["Si", 0.8333, 0.5, 0.153], ["Si", 0.0, 0.8333, 0.153], ["Si", 0.0, 0.3333, 0.153], ["C", 1.0, 0.5, 0.1656], ["C", 0.1667, 0.8333, 0.1656], ["C", 0.0, 0.0, 0.1656], ["C", 0.1667, 0.3333, 0.1656], ["C", 0.3333, 0.6667, 0.1656], ["C", 0.3333, 0.1667, 0.1656], ["C", 0.5, 0.5, 0.1656], ["C", 0.6667, 0.8333, 0.1656], ["C", 0.5, 1.0, 0.1656], ["C", 0.6667, 0.3333, 0.1656], ["C", 0.8333, 0.6667, 0.1656], ["C", 0.8333, 0.1667, 0.1656], ["Si", 1.0, 0.5, 0.204], ["Si", 0.1667, 0.8333, 0.204], ["Si", 0.0, 0.0, 0.204], ["Si", 0.1667, 0.3333, 0.204], ["Si", 0.3333, 0.6667, 0.204], ["Si", 0.3333, 0.1667, 0.204], ["Si", 0.5, 0.5, 0.204], ["Si", 0.6667, 0.8333, 0.204], ["Si", 0.5, 1.0, 0.204], ["Si", 0.6667, 0.3333, 0.204], ["Si", 0.8333, 0.6667, 0.204], ["Si", 0.8333, 0.1667, 0.204], ["C", 0.1667, 0.6667, 0.2168], ["C", 0.3333, 0.0, 0.2168], ["C", 0.1667, 0.1667, 0.2168], ["C", 0.3333, 0.5, 0.2168], ["C", 0.5, 0.8333, 0.2168], ["C", 0.5, 0.3333, 0.2168], ["C", 0.6667, 0.6667, 0.2168], ["C", 0.8333, 0.0, 0.2168], ["C", 0.6667, 0.1667, 0.2168], ["C", 0.8333, 0.5, 0.2168], ["C", 0.0, 0.8333, 0.2168], ["C", 0.0, 0.3333, 0.2168], ["H", 0.1667, 0.6667, 0.2385], ["H", 0.3333, 0.0, 0.2385], ["H", 0.1667, 0.1667, 0.2385], ["H", 0.3333, 0.5, 0.2385], ["H", 0.5, 0.8333, 0.2385], ["H", 0.5, 0.3333, 0.2385], ["H", 0.6667, 0.6667, 0.2385], ["H", 0.8333, 0.0, 0.2385], ["H", 0.6667, 0.1667, 0.2385], ["H", 0.8333, 0.5, 0.2385], ["H", 0.0, 0.8333, 0.2385], ["H", 0.0, 0.3333, 0.2385], ["O", 0.4135, 0.9391, 0.8431], ["Ca", 0.0168, 0.323, 0.6134], ["Ca", 0.6906, 0.0907, 0.7823], ["Ca", 0.3607, 0.4083, 0.741], ["Al", 0.6653, 0.1775, 0.6028], ["O", 0.5127, 0.0226, 0.59], ["O", 0.8381, 0.817, 0.8286], ["O", 0.3151, 0.5815, 0.8961], ["Ca", 0.2577, 0.6104, 0.8371], ["O", 0.057, 0.7376, 0.6951], ["O", 0.1924, 0.3428, 0.5877], ["Al", 0.3886, 0.0977, 0.7083], ["O", 0.4737, 0.7446, 0.8109], ["O", 0.664, 0.3345, 0.9657], ["Ca", 0.0487, 0.8282, 0.738], ["Al", 0.4885, 0.6943, 0.6039], ["Al", 0.1301, 0.6268, 0.7841], ["O", 0.2107, 0.3998, 0.6953], ["O", 0.8475, 0.1836, 0.9662], ["Ca", 0.3196, 0.4766, 0.9361], ["O", 0.7253, 0.0362, 0.8296], ["O", 0.6461, 0.8214, 0.9666], ["O", 0.2811, 0.9677, 0.7311], ["O", 0.334, 0.1609, 0.9679], ["O", 0.0191, 0.8616, 0.6469], ["Al", 0.7831, 0.3536, 0.6605], ["O", 0.5786, 0.6607, 0.9203], ["O", 0.3499, 0.6772, 0.966], ["O", 0.5488, 0.7976, 0.7474], ["O", 0.4245, 0.2768, 0.7123], ["O", 0.0268, 0.9724, 0.7707], ["Ca", 0.4862, 0.5928, 0.6696], ["O", 0.6766, 0.1982, 0.6386], ["Al", 0.6367, 0.6941, 0.7394], ["O", 0.9707, 0.634, 0.7733], ["O", 0.4015, 0.3777, 0.6374], ["O", 0.2753, 0.0242, 0.9206], ["O", 0.0029, 0.4894, 0.5878], ["Ca", 0.9987, 0.6516, 0.9398], ["Ca", 0.4896, 0.992, 0.6591], ["Al", 0.1888, 0.009, 0.9512], ["O", 0.4854, 0.8651, 0.9173], ["Ca", 0.6624, 0.4966, 0.6183], ["Al", 0.5497, 0.891, 0.8378], ["Al", 0.6513, 0.6662, 0.9518], ["O", 0.5628, 0.5662, 0.7652], ["Ca", 0.842, 0.8628, 0.6195], ["O", 0.2696, 0.6815, 0.7598], ["O", 0.0329, 0.0052, 0.9651], ["Ca", 0.1955, 0.0045, 0.6143], ["O", 0.4528, 0.7277, 0.6366], ["O", 0.0615, 0.3925, 0.921], ["Ca", 0.8311, 0.6597, 0.6745], ["Ca", 0.3021, 0.8806, 0.8912], ["O", 0.6533, 0.8239, 0.5892], ["O", 0.233, 0.0334, 0.8091], ["O", 0.1179, 0.4809, 0.8022], ["Al", 0.1488, 0.8626, 0.669], ["O", 0.3447, 0.2012, 0.5888], ["O", 0.8206, 0.8184, 0.7341], ["O", 0.0712, 0.2174, 0.6488], ["Ca", 0.783, 0.2344, 0.718], ["Al", 0.8451, 0.9751, 0.8175], ["Ca", 0.1189, 0.5631, 0.7079], ["Al", 0.1508, 0.1206, 0.792], ["Ca", 0.0108, 0.8106, 0.8067], ["O", 0.2946, 0.0423, 0.6757], ["O", 0.1696, 0.8376, 0.5874], ["O", 0.5053, 0.511, 0.9672], ["O", 0.8162, 0.1691, 0.5891], ["O", 0.2469, 0.8214, 0.6444], ["O", 0.5946, 0.5735, 0.7103], ["Ca", 0.5087, 0.1618, 0.9402], ["Al", 0.0, 0.3347, 0.9529], ["O", 0.3353, 0.6669, 0.587], ["O", 0.0686, 0.455, 0.8616], ["O", 0.9761, 0.4323, 0.7407], ["O", 0.5023, 0.9898, 0.9679], ["O", 0.453, 0.9523, 0.785], ["Ca", 0.2634, 0.2385, 0.6719], ["Al", 0.2878, 0.6854, 0.6521], ["O", 0.8217, 0.3243, 0.7891], ["O", 0.8496, 0.5095, 0.6417], ["O", 0.3514, 0.7249, 0.6858], ["O", 0.1906, 0.7574, 0.8108], ["Al", 0.6112, 0.4125, 0.7141], ["O", 0.8123, 0.6739, 0.9649], ["Ca", 0.6331, 0.6662, 0.8051], ["O", 0.1427, 0.5118, 0.6477], ["Al", 0.333, 0.943, 0.8114], ["O", 0.6961, 0.3981, 0.6856], ["O", 0.1546, 0.3364, 0.968], ["O", 0.1094, 0.6726, 0.9017], ["Al", 0.8646, 0.9608, 0.7572], ["O", 1.0, 0.4887, 0.9679], ["Al", 0.0818, 0.3546, 0.669], ["Ca", 0.039, 0.3075, 0.7697], ["Ca", 0.0324, 0.6588, 0.616], ["O", 0.7522, 0.9051, 0.7862], ["O", 0.4895, 0.5197, 0.5891], ["Al", 0.343, 0.3518, 0.6042], ["O", 0.8358, 0.6732, 0.5901], ["O", 0.8536, 0.113, 0.7475], ["O", 0.6838, 0.676, 0.6453], ["O", 0.163, 0.842, 0.9665], ["Al", 0.8518, 0.4478, 0.7628], ["Al", 0.4948, 0.8393, 0.9517], ["Al", 0.4415, 0.7816, 0.7768], ["O", 0.7017, 0.3895, 0.7414], ["Al", 0.4951, 0.7266, 0.8974], ["O", 0.0148, 0.0097, 0.5895], ["Al", 0.1242, 0.5179, 0.8941], ["Ca", 0.4089, 0.8554, 0.7237], ["O", 0.0113, 0.1378, 0.8115], ["Ca", 0.9364, 0.3087, 0.8293], ["O", 0.5383, 0.7817, 0.8645], ["O", 0.913, 0.3312, 0.6796], ["O", 0.5423, 0.0758, 0.7021], ["O", 0.2315, 0.2759, 0.7729], ["O", 0.6648, 0.3285, 0.5882]]}, "structure_after_r2scan": {"lattice_angstrom": [[9.228, 5.328, 0.0], [-9.228, 5.328, 0.0], [0.0, 0.0, 49.367]], "sites_fractional": [["Si", 0.0015, 0.4983, 0.5554], ["Si", 0.1664, 0.8368, 0.556], ["Si", 0.9993, 0.9996, 0.5563], ["Si", 0.1717, 0.3342, 0.5545], ["Si", 0.3297, 0.6676, 0.5543], ["Si", 0.3347, 0.1701, 0.5554], ["Si", 0.5006, 0.5053, 0.5538], ["Si", 0.6655, 0.8333, 0.5554], ["Si", 0.4992, 0.9998, 0.5558], ["Si", 0.6679, 0.3336, 0.5545], ["Si", 0.8357, 0.6672, 0.5568], ["Si", 0.8317, 0.1658, 0.5547], ["C", 0.1652, 0.6685, 0.5425], ["C", 0.3348, 0.0032, 0.5432], ["C", 0.1669, 0.1659, 0.5426], ["C", 0.3338, 0.502, 0.5416], ["C", 0.4996, 0.8342, 0.5426], ["C", 0.5013, 0.3372, 0.5429], ["C", 0.6688, 0.6684, 0.5429], ["C", 0.8322, 0.9994, 0.5432], ["C", 0.666, 0.1665, 0.5419], ["C", 0.8343, 0.5005, 0.5429], ["C", 0.9989, 0.8338, 0.5428], ["C", 0.0019, 0.3311, 0.5428], ["Si", 0.1661, 0.6672, 0.5044], ["Si", 0.3335, 0.0005, 0.5046], ["Si", 0.1663, 0.1658, 0.5043], ["Si", 0.3333, 0.5002, 0.5037], ["Si", 0.5, 0.8339, 0.5043], ["Si", 0.5001, 0.3341, 0.5042], ["Si", 0.6674, 0.667, 0.5043], ["Si", 0.8329, 0.9995, 0.5045], ["Si", 0.6664, 0.1663, 0.504], ["Si", 0.8338, 0.5006, 0.5045], ["Si", 0.9995, 0.8331, 0.5047], ["Si", 0.0004, 0.3326, 0.5043], ["C", 0.1667, 0.5, 0.4915], ["C", 0.3333, 0.8333, 0.4915], ["C", 0.1667, 1.0, 0.4915], ["C", 0.3333, 0.3333, 0.4915], ["C", 0.5, 0.6667, 0.4915], ["C", 0.5, 0.1667, 0.4915], ["C", 0.6667, 0.5, 0.4915], ["C", 0.8333, 0.8333, 0.4915], ["C", 0.6667, 1.0, 0.4915], ["C", 0.8333, 0.3333, 0.4915], ["C", 0.0, 0.6667, 0.4915], ["C", 0.0, 0.1667, 0.4915], ["Si", 0.1667, 0.5, 0.4531], ["Si", 0.3333, 0.8333, 0.4531], ["Si", 0.1667, 1.0, 0.4531], ["Si", 0.3333, 0.3333, 0.4531], ["Si", 0.5, 0.6667, 0.4531], ["Si", 0.5, 0.1667, 0.4531], ["Si", 0.6667, 0.5, 0.4531], ["Si", 0.8333, 0.8333, 0.4531], ["Si", 0.6667, 1.0, 0.4531], ["Si", 0.8333, 0.3333, 0.4531], ["Si", 0.0, 0.6667, 0.4531], ["Si", 0.0, 0.1667, 0.4531], ["C", 0.1667, 0.6667, 0.4403], ["C", 0.3333, 0.0, 0.4403], ["C", 0.1667, 0.1667, 0.4403], ["C", 0.3333, 0.5, 0.4403], ["C", 0.5, 0.8333, 0.4403], ["C", 0.5, 0.3333, 0.4403], ["C", 0.6667, 0.6667, 0.4403], ["C", 0.8333, 0.0, 0.4403], ["C", 0.6667, 0.1667, 0.4403], ["C", 0.8333, 0.5, 0.4403], ["C", 0.0, 0.8333, 0.4403], ["C", 0.0, 0.3333, 0.4403], ["Si", 0.1667, 0.6667, 0.4021], ["Si", 0.3333, 0.0, 0.4021], ["Si", 0.1667, 0.1667, 0.4021], ["Si", 0.3333, 0.5, 0.4021], ["Si", 0.5, 0.8333, 0.4021], ["Si", 0.5, 0.3333, 0.4021], ["Si", 0.6667, 0.6667, 0.4021], ["Si", 0.8333, 0.0, 0.4021], ["Si", 0.6667, 0.1667, 0.4021], ["Si", 0.8333, 0.5, 0.4021], ["Si", 0.0, 0.8333, 0.4021], ["Si", 0.0, 0.3333, 0.4021], ["C", 1.0, 0.5, 0.3895], ["C", 0.1667, 0.8333, 0.3895], ["C", 0.0, 0.0, 0.3895], ["C", 0.1667, 0.3333, 0.3895], ["C", 0.3333, 0.6667, 0.3895], ["C", 0.3333, 0.1667, 0.3895], ["C", 0.5, 0.5, 0.3895], ["C", 0.6667, 0.8333, 0.3895], ["C", 0.5, 1.0, 0.3895], ["C", 0.6667, 0.3333, 0.3895], ["C", 0.8333, 0.6667, 0.3895], ["C", 0.8333, 0.1667, 0.3895], ["Si", 1.0, 0.5, 0.3511], ["Si", 0.1667, 0.8333, 0.3511], ["Si", 0.0, 0.0, 0.3511], ["Si", 0.1667, 0.3333, 0.3511], ["Si", 0.3333, 0.6667, 0.3511], ["Si", 0.3333, 0.1667, 0.3511], ["Si", 0.5, 0.5, 0.3511], ["Si", 0.6667, 0.8333, 0.3511], ["Si", 0.5, 1.0, 0.3511], ["Si", 0.6667, 0.3333, 0.3511], ["Si", 0.8333, 0.6667, 0.3511], ["Si", 0.8333, 0.1667, 0.3511], ["C", 0.1667, 0.6667, 0.3383], ["C", 0.3333, 0.0, 0.3383], ["C", 0.1667, 0.1667, 0.3383], ["C", 0.3333, 0.5, 0.3383], ["C", 0.5, 0.8333, 0.3383], ["C", 0.5, 0.3333, 0.3383], ["C", 0.6667, 0.6667, 0.3383], ["C", 0.8333, 0.0, 0.3383], ["C", 0.6667, 0.1667, 0.3383], ["C", 0.8333, 0.5, 0.3383], ["C", 0.0, 0.8333, 0.3383], ["C", 0.0, 0.3333, 0.3383], ["H", 0.1667, 0.6667, 0.3166], ["H", 0.3333, 0.0, 0.3166], ["H", 0.1667, 0.1667, 0.3166], ["H", 0.3333, 0.5, 0.3166], ["H", 0.5, 0.8333, 0.3166], ["H", 0.5, 0.3333, 0.3166], ["H", 0.6667, 0.6667, 0.3166], ["H", 0.8333, 0.0, 0.3166], ["H", 0.6667, 0.1667, 0.3166], ["H", 0.8333, 0.5, 0.3166], ["H", 0.0, 0.8333, 0.3166], ["H", 0.0, 0.3333, 0.3166], ["Si", 0.9981, 0.4968, 0.0007], ["Si", 0.1647, 0.8313, 0.0001], ["Si", 0.0047, 0.9998, 0.9978], ["Si", 0.1643, 0.3311, 0.0012], ["Si", 0.3328, 0.6647, 0.9996], ["Si", 0.3343, 0.167, 0.0008], ["Si", 0.4967, 0.4963, 0.0008], ["Si", 0.6647, 0.8324, 0.0007], ["Si", 0.5, 0.9991, 0.0009], ["Si", 0.666, 0.3329, 0.998], ["Si", 0.8295, 0.6665, 0.9992], ["Si", 0.8324, 0.1663, 0.9991], ["C", 0.1665, 0.6653, 0.0121], ["C", 0.3325, 0.9981, 0.0128], ["C", 0.1665, 0.1656, 0.0128], ["C", 0.3316, 0.4988, 0.0128], ["C", 0.4989, 0.8318, 0.013], ["C", 0.5003, 0.3326, 0.0127], ["C", 0.6646, 0.6658, 0.0127], ["C", 0.8348, 0.9988, 0.0108], ["C", 0.6664, 0.1663, 0.0122], ["C", 0.8322, 0.5008, 0.0117], ["C", 0.9976, 0.8313, 0.0121], ["C", 0.9977, 0.3311, 0.0136], ["Si", 0.1668, 0.6665, 0.0508], ["Si", 0.3331, 0.9996, 0.051], ["Si", 0.1663, 0.1661, 0.0509], ["Si", 0.3329, 0.4998, 0.051], ["Si", 0.4997, 0.8329, 0.0512], ["Si", 0.5001, 0.333, 0.0509], ["Si", 0.6666, 0.6666, 0.0511], ["Si", 0.8341, 0.9999, 0.0503], ["Si", 0.6669, 0.167, 0.0506], ["Si", 0.8328, 0.5002, 0.0505], ["Si", 0.9992, 0.8328, 0.0506], ["Si", 0.9992, 0.3327, 0.0512], ["C", 0.1667, 0.5, 0.0636], ["C", 0.3333, 0.8333, 0.0636], ["C", 0.1667, 1.0, 0.0636], ["C", 0.3333, 0.3333, 0.0636], ["C", 0.5, 0.6667, 0.0636], ["C", 0.5, 0.1667, 0.0636], ["C", 0.6667, 0.5, 0.0636], ["C", 0.8333, 0.8333, 0.0636], ["C", 0.6667, 1.0, 0.0636], ["C", 0.8333, 0.3333, 0.0636], ["C", 0.0, 0.6667, 0.0636], ["C", 0.0, 0.1667, 0.0636], ["Si", 0.1667, 0.5, 0.102], ["Si", 0.3333, 0.8333, 0.102], ["Si", 0.1667, 1.0, 0.102], ["Si", 0.3333, 0.3333, 0.102], ["Si", 0.5, 0.6667, 0.102], ["Si", 0.5, 0.1667, 0.102], ["Si", 0.6667, 0.5, 0.102], ["Si", 0.8333, 0.8333, 0.102], ["Si", 0.6667, 1.0, 0.102], ["Si", 0.8333, 0.3333, 0.102], ["Si", 0.0, 0.6667, 0.102], ["Si", 0.0, 0.1667, 0.102], ["C", 0.1667, 0.6667, 0.1148], ["C", 0.3333, 0.0, 0.1148], ["C", 0.1667, 0.1667, 0.1148], ["C", 0.3333, 0.5, 0.1148], ["C", 0.5, 0.8333, 0.1148], ["C", 0.5, 0.3333, 0.1148], ["C", 0.6667, 0.6667, 0.1148], ["C", 0.8333, 0.0, 0.1148], ["C", 0.6667, 0.1667, 0.1148], ["C", 0.8333, 0.5, 0.1148], ["C", 0.0, 0.8333, 0.1148], ["C", 0.0, 0.3333, 0.1148], ["Si", 0.1667, 0.6667, 0.153], ["Si", 0.3333, 0.0, 0.153], ["Si", 0.1667, 0.1667, 0.153], ["Si", 0.3333, 0.5, 0.153], ["Si", 0.5, 0.8333, 0.153], ["Si", 0.5, 0.3333, 0.153], ["Si", 0.6667, 0.6667, 0.153], ["Si", 0.8333, 0.0, 0.153], ["Si", 0.6667, 0.1667, 0.153], ["Si", 0.8333, 0.5, 0.153], ["Si", 0.0, 0.8333, 0.153], ["Si", 0.0, 0.3333, 0.153], ["C", 1.0, 0.5, 0.1656], ["C", 0.1667, 0.8333, 0.1656], ["C", 0.0, 0.0, 0.1656], ["C", 0.1667, 0.3333, 0.1656], ["C", 0.3333, 0.6667, 0.1656], ["C", 0.3333, 0.1667, 0.1656], ["C", 0.5, 0.5, 0.1656], ["C", 0.6667, 0.8333, 0.1656], ["C", 0.5, 1.0, 0.1656], ["C", 0.6667, 0.3333, 0.1656], ["C", 0.8333, 0.6667, 0.1656], ["C", 0.8333, 0.1667, 0.1656], ["Si", 1.0, 0.5, 0.204], ["Si", 0.1667, 0.8333, 0.204], ["Si", 0.0, 0.0, 0.204], ["Si", 0.1667, 0.3333, 0.204], ["Si", 0.3333, 0.6667, 0.204], ["Si", 0.3333, 0.1667, 0.204], ["Si", 0.5, 0.5, 0.204], ["Si", 0.6667, 0.8333, 0.204], ["Si", 0.5, 1.0, 0.204], ["Si", 0.6667, 0.3333, 0.204], ["Si", 0.8333, 0.6667, 0.204], ["Si", 0.8333, 0.1667, 0.204], ["C", 0.1667, 0.6667, 0.2168], ["C", 0.3333, 0.0, 0.2168], ["C", 0.1667, 0.1667, 0.2168], ["C", 0.3333, 0.5, 0.2168], ["C", 0.5, 0.8333, 0.2168], ["C", 0.5, 0.3333, 0.2168], ["C", 0.6667, 0.6667, 0.2168], ["C", 0.8333, 0.0, 0.2168], ["C", 0.6667, 0.1667, 0.2168], ["C", 0.8333, 0.5, 0.2168], ["C", 0.0, 0.8333, 0.2168], ["C", 0.0, 0.3333, 0.2168], ["H", 0.1667, 0.6667, 0.2385], ["H", 0.3333, 0.0, 0.2385], ["H", 0.1667, 0.1667, 0.2385], ["H", 0.3333, 0.5, 0.2385], ["H", 0.5, 0.8333, 0.2385], ["H", 0.5, 0.3333, 0.2385], ["H", 0.6667, 0.6667, 0.2385], ["H", 0.8333, 0.0, 0.2385], ["H", 0.6667, 0.1667, 0.2385], ["H", 0.8333, 0.5, 0.2385], ["H", 0.0, 0.8333, 0.2385], ["H", 0.0, 0.3333, 0.2385], ["O", 0.4185, 0.9, 0.843], ["Ca", 0.0153, 0.3186, 0.6128], ["Ca", 0.6968, 0.0475, 0.7817], ["Ca", 0.3733, 0.3605, 0.7422], ["Al", 0.6629, 0.1659, 0.6017], ["O", 0.513, 0.0114, 0.5891], ["O", 0.8434, 0.7758, 0.829], ["O", 0.3101, 0.5748, 0.8942], ["Ca", 0.2638, 0.5764, 0.8392], ["O", 0.0666, 0.7016, 0.6949], ["O", 0.1951, 0.3405, 0.5881], ["Al", 0.3985, 0.0552, 0.7075], ["O", 0.4778, 0.7034, 0.8114], ["O", 0.6609, 0.3306, 0.9656], ["Ca", 0.0594, 0.7841, 0.7383], ["Al", 0.486, 0.682, 0.6029], ["Al", 0.1373, 0.5823, 0.785], ["O", 0.2041, 0.3412, 0.6953], ["O", 0.8465, 0.1794, 0.9662], ["Ca", 0.3157, 0.4734, 0.9366], ["O", 0.7308, 0.9971, 0.829], ["O", 0.6436, 0.8153, 0.9663], ["O", 0.2902, 0.9251, 0.7302], ["O", 0.332, 0.1556, 0.9676], ["O", 0.0248, 0.8319, 0.647], ["Al", 0.7911, 0.3209, 0.6592], ["O", 0.5714, 0.6419, 0.9206], ["O", 0.348, 0.6743, 0.9659], ["O", 0.5523, 0.7502, 0.7478], ["O", 0.4378, 0.2353, 0.7119], ["O", 0.0308, 0.9238, 0.7713], ["Ca", 0.5012, 0.5696, 0.6703], ["O", 0.6704, 0.1739, 0.6374], ["Al", 0.6425, 0.6483, 0.7407], ["O", 0.9776, 0.5858, 0.7735], ["O", 0.4184, 0.369, 0.6372], ["O", 0.2708, 0.0106, 0.9206], ["O", 0.006, 0.4867, 0.5877], ["Ca", 0.9947, 0.6479, 0.94], ["Ca", 0.4898, 0.9607, 0.6555], ["Al", 0.1864, 0.0026, 0.9512], ["O", 0.4843, 0.8495, 0.9167], ["Ca", 0.6689, 0.4798, 0.6186], ["Al", 0.5556, 0.854, 0.8378], ["Al", 0.6472, 0.6576, 0.9522], ["O", 0.5713, 0.5224, 0.7668], ["Ca", 0.8345, 0.8375, 0.6196], ["O", 0.2741, 0.6382, 0.7602], ["O", 0.0318, 0.0014, 0.965], ["Ca", 0.1684, 0.0141, 0.6157], ["O", 0.4604, 0.7024, 0.6368], ["O", 0.0606, 0.3796, 0.9208], ["Ca", 0.8432, 0.6253, 0.6752], ["Ca", 0.2962, 0.8601, 0.8924], ["O", 0.6517, 0.8155, 0.5892], ["O", 0.2383, 0.9909, 0.8095], ["O", 0.1294, 0.4383, 0.8031], ["Al", 0.155, 0.8297, 0.6688], ["O", 0.34, 0.1934, 0.589], ["O", 0.8265, 0.7718, 0.7347], ["O", 0.1038, 0.1835, 0.6444], ["Ca", 0.793, 0.1878, 0.7159], ["Al", 0.8492, 0.9327, 0.8178], ["Ca", 0.1259, 0.5148, 0.7064], ["Al", 0.1534, 0.0737, 0.7922], ["Ca", 0.0134, 0.7635, 0.8073], ["O", 0.3032, 0.0087, 0.675], ["O", 0.1677, 0.8479, 0.5885], ["O", 0.5002, 0.5056, 0.9675], ["O", 0.8175, 0.1661, 0.5884], ["O", 0.2479, 0.7767, 0.6459], ["O", 0.599, 0.5283, 0.7115], ["Ca", 0.5057, 0.1597, 0.9403], ["Al", 0.9989, 0.3297, 0.9532], ["O", 0.3349, 0.6649, 0.5871], ["O", 0.0608, 0.4305, 0.8616], ["O", 0.9809, 0.384, 0.7393], ["O", 0.5014, 0.9862, 0.9673], ["O", 0.4582, 0.9095, 0.785], ["Ca", 0.2951, 0.2177, 0.672], ["Al", 0.2923, 0.645, 0.6532], ["O", 0.8351, 0.28, 0.7887], ["O", 0.8602, 0.4797, 0.6408], ["O", 0.3553, 0.6714, 0.6869], ["O", 0.1965, 0.7156, 0.8109], ["Al", 0.6233, 0.3718, 0.7144], ["O", 0.8098, 0.6693, 0.965], ["Ca", 0.6359, 0.6235, 0.8067], ["O", 0.1533, 0.4689, 0.6489], ["Al", 0.3379, 0.9007, 0.8113], ["O", 0.7166, 0.3671, 0.6862], ["O", 0.1543, 0.3346, 0.9681], ["O", 0.0982, 0.6543, 0.9017], ["Al", 0.8703, 0.9151, 0.7575], ["O", 0.9998, 0.4855, 0.9674], ["Al", 0.0888, 0.3012, 0.667], ["Ca", 0.0453, 0.2641, 0.7696], ["Ca", 0.0409, 0.6589, 0.6156], ["O", 0.7572, 0.8614, 0.7863], ["O", 0.4892, 0.5135, 0.5893], ["Al", 0.3447, 0.3451, 0.6049], ["O", 0.8331, 0.6629, 0.5901], ["O", 0.8605, 0.0671, 0.7471], ["O", 0.7001, 0.6556, 0.6476], ["O", 0.1602, 0.8363, 0.9666], ["Al", 0.8604, 0.4013, 0.7621], ["Al", 0.4939, 0.8347, 0.9516], ["Al", 0.4455, 0.7378, 0.7771], ["O", 0.7071, 0.341, 0.7417], ["Al", 0.4953, 0.7108, 0.8972], ["O", 0.9964, 0.0007, 0.5892], ["Al", 0.1157, 0.502, 0.8938], ["Ca", 0.418, 0.8128, 0.7231], ["O", 0.016, 0.0936, 0.8115], ["Ca", 0.9454, 0.2706, 0.8295], ["O", 0.5534, 0.751, 0.8646], ["O", 0.9127, 0.272, 0.6749], ["O", 0.5493, 0.0312, 0.7001], ["O", 0.2328, 0.2257, 0.7724], ["O", 0.6618, 0.3177, 0.5878]]}, "definitions": "The barrier for holes is the channel's valence edge less the insulator's, and that for electrons is the insulator's conduction edge less the channel's. By our own rule, the glass's valence edge passes over one filled level for every 20 anions, which in oxides usually puts it 0.2 to 0.7 eV under the highest, and with nitrogen can put it further. Its conduction edge passes over up to as many empty levels that are spread over fewer than ten atoms.", "run_times": ["r²SCAN and HSE06 on the channel's crystal (8 atoms): 8 s on 16 vCPUs (Intel Xeon).", "melt, quench and vibrations of the glass with PET-MAD, 6 runs (117 atoms): 2,950 to 3,845 s each on 4 vCPUs (AMD EPYC).", "r²SCAN relaxation of the glass in the DFT code, 6 runs (117 atoms): 93 to 807 s each on 16 vCPUs (AMD EPYC, Intel Xeon).", "levels of the glass in the DFT code, once with HSE06 and twice with dielectric-dependent PBE0, 6 runs (117 atoms): 237 to 385 s each on 16 vCPUs (AMD EPYC, Intel Xeon).", "melt and quench of the insulator on the channel with PET-MAD, 10 runs (288 atoms): 717 to 1,830 s each on 16 vCPUs (AMD EPYC, Intel Xeon).", "r²SCAN relaxation of the stack in the DFT code, 10 runs (384 atoms): 203 to 526 s each on 16 vCPUs (AMD EPYC, Intel Xeon)."]}